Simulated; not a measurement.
{"subject": "Diffusion of one Ir adatom on graphene under 1.5% of biaxial tension", "series": ["Adatoms on graphene under 1.5% of biaxial tension, in which the adatom changes", "Ir adatoms on graphene, under strain, in which the biaxial strain changes"], "substrate": "The cell has C₅₀ and one adatom, in 12.46 × 12.46 Å at 60°, and is 15.5 Å high. The sheet is free-standing, with no atom held, and its unstrained r²SCAN+rVV10 lattice constant is 2.455 Å. The clean slab was relaxed in each semilocal method, also from one random shake, which found nothing lower by over 0.02 eV.", "method": {"r²SCAN+rVV10": "Plane-wave PAW in the DFT code, with a cutoff of 570 eV (the middle of a smooth one), 4 × 4 k-points centred on Γ, Gaussian smearing of 0.05 eV extrapolated to zero, and a dipole correction. Spin is collinear, with a free moment. Each site and saddle is converged to 0.03 eV/Å on DFT's own forces, and each saddle's DFT curvature along its path is negative or nearly zero, unless a doubt says otherwise. Forces had an SCF tolerance of 1e-6 eV an atom, which is looser than the default. Each energy had the default, and the program's search for lower electronic states.", "rev-vdW-DF2": "Converged in the same way at its own lattice constant (+0.4%), with a cutoff of 420 eV. Its points began at r²SCAN+rVV10's, and it had no search of its own for other sites or paths.", "PBEsol": "Converged in the same way at its own lattice constant (+0.2%), with a cutoff of 420 eV. r²SCAN+rVV10's points didn't give its barriers, so it had a search of its own, from those paths.", "search": "The learned potential PET-MAD-S v1.6.0 and then PET-OMAD-S v1.0.0, corrected to this case's 12 r²SCAN+rVV10 points, proposed the structures. From 4 unlike places it found 1 site and traced 1 path between sites. Exchange with the surface's atoms isn't covered. Every energy here is DFT's, but which sites a saddle joins, and the stability of each point in other directions, rest on that corrected potential.", "left_out": "The energies have no zero-point or thermal part, and no spin–orbit coupling. The cell is neutral, and the surface has no defects but those named."}, "known_errors": ["Against 87 measured barriers on flat faces, mostly of metals, r²SCAN+rVV10's median error is 26% (0.08 eV), more often too high than too low, which misses our mark of 20%. Between cases that share an adatom or a substrate and differ by over 0.1 eV, it has the right order in 169 of 186 pairs, with a mean error of 47% of the mean difference. The measurements have errors too, and those of different laboratories sometimes differ severalfold. Only 9 of them aren't on metals (Ge(001), Si(001), TiO2(110), graphene), and there the median error is 31% (0.09 eV), or 26% in PBEsol.", "Against 26 measured adsorption energies of metal atoms, nearly all on metals, r²SCAN+rVV10's median error is 26% (0.53 eV; always guessing the measured median gives 15%), and it binds too strongly in 21. That misses our mark of 10%.", "A harder search from other starts, begun on another potential, was made for 10 random cases of this sort. It changed 1 of 8 barriers by over 0.03 eV (+0.03 eV), and 1 more had a value in only one of the searches. Rearranged structures are only met by chance, and it met one over 0.1 eV below the usual search's lowest in none of those cases. In one its lowest site was 0.4 eV (15%) higher.", "In 5 random cases on sheets, a wider cell changed barriers by a mean of 0.01 eV (2% of their mean size) and at most 0.02 eV, and adsorption energies by a mean of 0.03 eV (1% of their mean size) and at most 0.08 eV. In 1 case the larger cell gave no barrier."], "meanings": "An adsorption energy is from the clean slab and the free atom, and is negative where the atom binds. A barrier for hopping is the highest saddle on the lowest route that was found from the adatom's lowest site to a copy of it, less that site's energy. A structure counts as rearranged, and not as a site, if an atom of the slab has left its place, or if the adatom lies over 2 Å below where it would touch the slab from above (by covalent radii).", "energies_eV": {"barrier for hopping, in the easiest direction": {"r²SCAN+rVV10": 0.072, "rev-vdW-DF2": 0.015, "PBEsol": 0.119}, "adsorption energy": {"r²SCAN+rVV10": -1.298, "rev-vdW-DF2": -1.635, "PBEsol": -2.071}}, "agreement_between_methods": ["The barrier for hopping spans 0.104 eV among these 3 methods, or 151% of their mean size.", "The adsorption energy spans 0.773 eV among these 3 methods, or 46% of their mean size.", "They agree on the sign of each energy that more than one of them gives."], "rates_per_second": {"about": "At 25, 100, 250 and 400 °C, for crossing one copy of that saddle from the site that its barrier counts from, by transition-state theory with no tunnelling or recrossing. Every method takes r²SCAN+rVV10's prefactors, which treat the adatom alone, on a held slab, as a quantum harmonic oscillator. The prefactors haven't been checked against measurements, and an error of 0.1 eV in a barrier changes a rate 49-fold at 25 °C and 5.6-fold at 400 °C.", "hopping, in the easiest direction": {"prefactor": "1.2e12, 1.2e12, 1.2e12, 1.2e12 (from vibrations of 0.9, 1.9 and 5.1 THz at the site, and 1.5 and 5.0 THz across the saddle)", "note": "The barrier is under 3 kT from 25 °C in r²SCAN+rVV10 and rev-vdW-DF2, and from 250 °C in PBEsol. The motion is then no longer by separate hops, and the rate is only a scale.", "r²SCAN+rVV10": "7.2e10, 1.3e11, 2.4e11, 3.4e11", "rev-vdW-DF2": "6.6e11, 7.4e11, 8.4e11, 9.1e11", "PBEsol": "1.1e10, 2.9e10, 8.4e10, 1.5e11", "fastest_over_slowest": "57, 25, 10, 6"}}, "routes_in_r²SCAN+rVV10": {"barrier for hopping, in the easiest direction": "Routes of this height span the whole plane. On the corrected potential one of them has 2 moves, of 1.2 and 1.2 Å, and advances by (1.2, 2.2) Å."}, "sites_and_saddles_in_r²SCAN+rVV10": {"lowest site": {"place": "a bond's middle", "nearest_neighbours_A": "2 C at 2.06", "height_over_the_clean_slab's_outermost_atom_A": 2.1, "most_displaced_atom_of_the_slab": "C, by 0.18 Å", "adatom's_Bader_charge_e": 0.12, "adatom's_Hirshfeld_moment_muB": 1.02, "cell's_moment_muB": 1.0, "change_in_the_work_function_eV": -0.17, "atoms_around_the_adatom_A": "Ir 0.00 0.00 0.00; C 0.64 0.37 -1.92; C -0.64 -0.37 -1.92; C 1.90 -0.37 -2.04; C 0.62 1.83 -2.04; C -0.63 -1.83 -2.04; C -1.90 0.37 -2.04; C 1.88 -1.80 -2.10; C -0.62 2.53 -2.10; C 0.62 -2.53 -2.10; C -1.88 1.80 -2.10; C 3.12 0.36 -2.08; C 1.87 2.53 -2.08; C -1.87 -2.53 -2.08; C -3.12 -0.36 -2.08; C 3.12 1.80 -2.09; C -3.12 -1.80 -2.09"}, "saddle of the hop": {"energy_over_the_lowest_site_eV": 0.072, "place": "0.7 Å from the site above C", "nearest_neighbours_A": "1 C at 2.02, 1 C at 2.22, 1 C at 2.23", "height_over_the_clean_slab's_outermost_atom_A": 1.94, "most_displaced_atom_of_the_slab": "C, by 0.11 Å", "adatom's_Bader_charge_e": 0.15, "adatom's_Hirshfeld_moment_muB": 0.84, "cell's_moment_muB": 1.0, "change_in_the_work_function_eV": -0.17, "adatom's_rough_share_of_the_motion_along_the_path": 0.88, "atoms_around_the_adatom_A": "Ir 0.00 0.00 0.00; C 0.61 -0.35 -1.90; C 0.58 1.11 -1.84; C -0.67 -1.06 -1.84; C -0.68 1.83 -1.93; C -1.93 -0.33 -1.93; C 1.86 -1.08 -1.95; C -1.93 1.11 -1.98; C 1.85 1.83 -1.89; C -0.66 -2.52 -1.89; C 3.09 -0.34 -1.96; C 1.84 -2.50 -1.96; C 3.08 1.11 -1.94; C 0.58 -3.22 -1.94; C -0.67 3.27 -1.94; C -3.16 -1.06 -1.94; C -3.16 1.83 -1.99"}}, "in_the_other_searches": {"PBEsol": {"lowest site": {"place": "a hexagon's centre", "nearest_neighbours_A": "1 C at 2.19, 2 C at 2.21, 2 C at 2.25, 1 C at 2.27", "size_of_the_adatom's_moment_muB": 0.7}, "saddle of the easiest hop": {"place": "a bond's middle", "nearest_neighbours_A": "2 C at 2.03", "size_of_the_adatom's_moment_muB": 0.8}}}, "clean_surface": {"work_function_eV": {"r²SCAN+rVV10": 4.4, "rev-vdW-DF2": 4.52, "PBEsol": 4.44}}, "free_atom": {"moment_muB": {"r²SCAN+rVV10": 3.0, "rev-vdW-DF2": 3.0, "PBEsol": 3.0}}, "run_times": ["r²SCAN+rVV10 scan of a sheet's lattice constant in the DFT code (2 atoms): 6 s on 8 vCPUs (AMD EPYC).", "r²SCAN+rVV10 relaxation of a clean slab (50 atoms): 68 s on 16 vCPUs (AMD EPYC).", "search for sites and paths on the learned potential PET-MAD-S v1.6.0 (51 atoms): 63 s on 8 vCPUs (Intel Xeon).", "r²SCAN+rVV10 single points that steer the search in the DFT code, 3 runs (51 atoms): 19 to 27 s each on one H100.", "search for sites and paths on the learned potential PET-OMAD-S v1.0.0, corrected to the DFT points so far, 7 runs (51 atoms): 43 to 215 s each on 8 vCPUs (AMD EPYC, Intel Xeon).", "r²SCAN+rVV10 points that settle a minimum, and its search for lower states, in the DFT code, 2 runs (51 atoms): 35 to 96 s each on one H100.", "r²SCAN+rVV10 points that settle a saddle, and its search for lower states, in the DFT code (51 atoms): 71 s on one H100.", "r²SCAN+rVV10 single point of a clean slab, with the search for lower states, in the DFT code (50 atoms): 16 s on one H100.", "r²SCAN+rVV10 states of a free atom in the DFT code (1 atoms): 242 s on 8 vCPUs (AMD EPYC).", "r²SCAN+rVV10 single points for the adatom's vibrations in the DFT code, 2 runs (51 atoms): 26 to 30 s each on one H100.", "rev-vdW-DF2 scan of a sheet's lattice constant in the DFT code (2 atoms): 8 s on 8 vCPUs (AMD EPYC).", "rev-vdW-DF2 relaxation of a clean slab, 2 runs (50 atoms): 16 to 92 s each on 16 vCPUs (AMD EPYC, AMD EPYC 9755).", "rev-vdW-DF2 single point of a clean slab, with the search for lower states, in the DFT code (50 atoms): 80 s on 16 vCPUs (AMD EPYC 9755).", "rev-vdW-DF2 states of a free atom in the DFT code (1 atoms): 164 s on 8 vCPUs (AMD EPYC).", "rev-vdW-DF2 points that settle a minimum, and its search for lower states, in the DFT code, 2 runs (51 atoms): 27 to 44 s each on one H100.", "rev-vdW-DF2 points that settle a saddle, and its search for lower states, in the DFT code (51 atoms): 50 s on one H100.", "PBEsol scan of a sheet's lattice constant in the DFT code (2 atoms): 5 s on 8 vCPUs (AMD EPYC).", "PBEsol relaxation of a clean slab, 2 runs (50 atoms): 7 to 94 s each on 16 vCPUs (AMD EPYC, AMD EPYC 9755).", "PBEsol single point of a clean slab, with the search for lower states, in the DFT code (50 atoms): 57 s on 16 vCPUs (AMD EPYC 9755).", "PBEsol states of a free atom in the DFT code (1 atoms): 30 s on 8 vCPUs (AMD EPYC).", "PBEsol points that settle a minimum, and its search for lower states, in the DFT code (51 atoms): 46 s on one H100.", "PBEsol points that settle a saddle, and its search for lower states, in the DFT code, 3 runs (51 atoms): 46 to 50 s each on one H100.", "PBEsol single points that steer the search in the DFT code (51 atoms): 13 s on one H100."]}